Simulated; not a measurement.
{"formula": "V2Mn4Ga3C3", "space_group": "C2/c", "property": "electric field gradients and quadrupole couplings", "method": {"name": "r²SCAN", "program": "dft", "known_error": "In our tests on 74 crystals, none a known magnet or with a U, 83 quadrupole couplings lay typically 10% from the measured ones, but small ones can be far off, and in four salts with nearly degenerate d orbitals Fe's Mössbauer splittings were mostly 1.6 to 3 times too large."}, "notes": ["The gradients are for atoms at rest. Vzz is the tensor's principal value of largest size. A coupling is the size of eQVzz/h, for the isotope's tabulated quadrupole moment Q (Stone, IAEA, INDC(NDS)-0833, 2021). A site's number counts its element's sites in the structure's order.", "The gradients are those of the magnetic state, whose order, uneven filling of the orbitals or slight distortion can give a site a gradient or an asymmetry that the structure's symmetry forbids. Where it makes a site's atoms differ, the largest is given. An NQR line leaves out the hyperfine field of that order, which would split it.", "The remaining notes are on the crystal's structure and ground state.", "r²SCAN can give a metal moments that are too large, or that the real one lacks, and can choose the wrong order."], "values": {"sites": {"V": {"Vzz_1e21_V_per_m2": 1.49, "asymmetry": 0.13, "isotope": "51V", "quadrupole_coupling_size_MHz": 1.87, "highest_NQR_line_MHz": 0.4}, "Mn1": {"Vzz_1e21_V_per_m2": 1.5, "asymmetry": 0.43, "isotope": "55Mn", "quadrupole_coupling_size_MHz": 11.9, "highest_NQR_line_MHz": 3.47}, "Mn2": {"Vzz_1e21_V_per_m2": 1.56, "asymmetry": 0.44, "isotope": "55Mn", "quadrupole_coupling_size_MHz": 12.5, "highest_NQR_line_MHz": 3.62}, "Ga1": {"Vzz_1e21_V_per_m2": -12.0, "asymmetry": 0.03, "Vzz_axis": "at 39° to its shortest bond (to Mn)", "isotope": "69Ga", "quadrupole_coupling_size_MHz": 49.5, "highest_NQR_line_MHz": 24.8}, "Ga2": {"Vzz_1e21_V_per_m2": -11.9, "asymmetry": 0.05, "Vzz_axis": "at 40° to its shortest bond (to Mn)", "isotope": "69Ga", "quadrupole_coupling_size_MHz": 49.2, "highest_NQR_line_MHz": 24.6}, "C1": {"Vzz_1e21_V_per_m2": -1.68, "asymmetry": 0.26}, "C2": {"Vzz_1e21_V_per_m2": 0.74, "asymmetry": 0.36}}}, "structure": {"cell": {"a": 8.731, "b": 5.055, "c": 12.998, "beta": 103.06}, "sites": [["V", "8f", 0.0576, 0.0853, 0.9169], ["Mn", "8f", 0.113, 0.4193, 0.0896], ["Mn", "8f", 0.2189, 0.4147, 0.4104], ["Ga", "4e", 0, 0.5853, 0.25], ["Ga", "8f", 0.1648, 0.0819, 0.2501], ["C", "4c", 0.25, 0.25, 0], ["C", "8f", 0.0827, 0.2478, 0.5001]], "relaxed_in": "r²SCAN", "starting_structure": "a calculated one from the Open Quantum Materials Database"}, "ground_state": {"method": "r²SCAN", "program": "dft", "energy_above_hull_meV_per_atom": 53, "magnetic_order": "antiferromagnetic"}, "notes_on_the_results": {"notes": ["By Löwdin's projections, Ga1's p orbital along the axis of Vzz holds 1.03 electrons, and the two across it 0.69 each on average; Ga2's p orbital along the axis of Vzz holds 1.03 electrons, and the two across it 0.69 each on average. These counts move charge from anions to cations, so they compare only between sites with like neighbours, and to about 0.03 electron. In our tests such counts followed large changes of a gradient, but not always those of about 10%.", "At V, Mn1, Mn2, C1 and C2, a coarser mesh of k-points may change the gradient by up to a quarter, or by 0.04 × 10²¹ V/m² where it is small."]}, "run_times": {"this_property": ["r²SCAN single point with electric field gradients, 2 runs (24 atoms, spin-polarised): 3.0 min (300 k-points) and 6.5 min (672 k-points) on 16 vCPUs (Intel Xeon).", "r²SCAN single point (24 atoms, 300 k-points, spin-polarised): 4.5 min on 16 vCPUs (Intel Xeon).", "Together these used 3.7 vCPU-hours."]}}